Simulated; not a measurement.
{"series": "Capture at the (-1/-2) level of Sc_Ga in wurtzite GaN, alone and with a neighbouring defect", "what_changes": "the neighbour", "about": "These values are gathered from the members' own records, and the series may have further members that aren't given here. A pair of members is compared in the methods that have both. The methods disagree on it if two put it in opposite orders, each by more than any stated margin, and it's otherwise too close to tell if one is within that margin. Signs are counted likewise. A percentage is null where the mean size is within the margin. Agreement between methods doesn't show that they're right.", "quantities": [{"quantity": "the level above the valence band, in eV", "methods_and_checks": ["DFT, in supercells of 120 to 224 sites, with the screened hybrid HSE06, r²SCAN with 1/ε∞ of exact exchange (DD-r²SCAN), the middle-range hybrid HISS and plain r²SCAN. Each has its own band edges and its own curves, along the line between the two charges' minima. A small v is a vacancy. HSE06's levels passed their lab check, missing 55 measured ones, mostly in Si, Ge and GaN, by 0.13 eV on average (10% of the gap), while HISS's and r²SCAN's failed it. HSE06's differences within a host missed by 0.14 eV, nearly their own mean size, its only three in oxides were about 0.4 eV too shallow, and no gate oxide or silicon nitride was checked."], "members": [{"member": "Sc_Ga–v_Ga", "note": "Its own record has further notes.", "HSE06": 1.8, "DD-r²SCAN": 2.1, "HISS": 2.25, "r²SCAN": 1.32}, {"member": "Li_Ga–Sc_Ga", "HSE06": 1.13, "DD-r²SCAN": 1.42, "HISS": 1.55, "r²SCAN": 0.69}], "agreement": {"margin": 0.03, "all methods": {"on_each_member's_sign": {"agree": 2, "disagree": 0}, "on_each_pair's_order": {"agree": 1, "disagree": 0}}, "DD-r²SCAN against HSE06": {"on_each_member's_sign": {"agree": 2, "disagree": 0}, "on_each_pair's_order": {"agree": 1, "disagree": 0}, "mean_difference": 0.295, "mean_absolute_difference_as_percent_of_the_mean_size": 20.1, "mean_absolute_difference_in_changes_between_members_as_percent_of_their_mean_size": 1.5}, "HISS against HSE06": {"on_each_member's_sign": {"agree": 2, "disagree": 0}, "on_each_pair's_order": {"agree": 1, "disagree": 0}, "mean_difference": 0.435, "mean_absolute_difference_as_percent_of_the_mean_size": 29.7, "mean_absolute_difference_in_changes_between_members_as_percent_of_their_mean_size": 4.5}, "r²SCAN against HSE06": {"on_each_member's_sign": {"agree": 2, "disagree": 0}, "on_each_pair's_order": {"agree": 1, "disagree": 0}, "mean_difference": -0.46, "mean_absolute_difference_as_percent_of_the_mean_size": 31.4, "mean_absolute_difference_in_changes_between_members_as_percent_of_their_mean_size": 6.0}}}, {"quantity": "the mean of the two charges' relaxation energies, in eV", "methods_and_checks": ["DFT, in supercells of 120 to 224 sites, with the screened hybrid HSE06, r²SCAN with 1/ε∞ of exact exchange (DD-r²SCAN), the middle-range hybrid HISS and plain r²SCAN. Each has its own band edges and its own curves, along the line between the two charges' minima. A small v is a vacancy. These missed their lab check: 20 in HSE06, mostly in GaN, were too large by 0.17 eV on average (53% of their mean), as an offset and not a factor, though changes within a host were good to 28%."], "members": [{"member": "Sc_Ga–v_Ga", "note": "Its own record has further notes.", "HSE06": 0.58, "DD-r²SCAN": 0.63, "HISS": 0.72, "r²SCAN": 0.39}, {"member": "Li_Ga–Sc_Ga", "note": "r²SCAN's rests on an extended curve.", "HSE06": 0.66, "DD-r²SCAN": 0.72, "HISS": 0.85, "r²SCAN": 0.39}], "agreement": {"margin": 0.03, "all methods": {"on_each_member's_sign": {"agree": 2, "disagree": 0}, "on_each_pair's_order": {"agree": 0, "disagree": 0, "too_close_to_tell": 1}}, "DD-r²SCAN against HSE06": {"on_each_member's_sign": {"agree": 2, "disagree": 0}, "on_each_pair's_order": {"agree": 1, "disagree": 0}, "mean_difference": 0.055, "mean_absolute_difference_as_percent_of_the_mean_size": 8.9, "mean_absolute_difference_in_changes_between_members_as_percent_of_their_mean_size": 12.5}, "HISS against HSE06": {"on_each_member's_sign": {"agree": 2, "disagree": 0}, "on_each_pair's_order": {"agree": 1, "disagree": 0}, "mean_difference": 0.165, "mean_absolute_difference_as_percent_of_the_mean_size": 26.6, "mean_absolute_difference_in_changes_between_members_as_percent_of_their_mean_size": 62.5}, "r²SCAN against HSE06": {"on_each_member's_sign": {"agree": 2, "disagree": 0}, "on_each_pair's_order": {"agree": 0, "disagree": 0, "too_close_to_tell": 1}, "mean_absolute_difference_as_percent_of_the_mean_size": 37.1, "mean_absolute_difference_in_changes_between_members_as_percent_of_their_mean_size": 100.0}}}, {"quantity": "the classical barrier to capturing an electron, in eV, where the level is in the gap and the curves give one under 2.5", "methods_and_checks": ["DFT, in supercells of 120 to 224 sites, with the screened hybrid HSE06, r²SCAN with 1/ε∞ of exact exchange (DD-r²SCAN), the middle-range hybrid HISS and plain r²SCAN. Each has its own band edges and its own curves, along the line between the two charges' minima. A small v is a vacancy. These missed their lab check: half of 16 in HSE06 were 0.12 to 2.3 eV where the measured activation energy is under 0.09, so a high one doesn't show that the real capture is slow."], "members": [{"member": "Sc_Ga–v_Ga", "note": "Its own record has further notes. HSE06's is 0.3 to 0.5, by where the extension begins. DD-r²SCAN's and HISS's rest on an extended curve. In HSE06 the range of the electron's barrier includes an extension from a point at which two orbitals seem to mix, which tends to be too high. In r²SCAN the carrier moves to other atoms on the way to the conduction band, and the curves follow it."}, {"member": "Li_Ga–Sc_Ga"}]}, {"quantity": "the classical barrier to capturing a hole, in eV, where the level is in the gap and the curves give one under 2.5", "methods_and_checks": ["DFT, in supercells of 120 to 224 sites, with the screened hybrid HSE06, r²SCAN with 1/ε∞ of exact exchange (DD-r²SCAN), the middle-range hybrid HISS and plain r²SCAN. Each has its own band edges and its own curves, along the line between the two charges' minima. A small v is a vacancy. These missed their lab check: half of 16 in HSE06 were 0.12 to 2.3 eV where the measured activation energy is under 0.09, so a high one doesn't show that the real capture is slow."], "members": [{"member": "Sc_Ga–v_Ga", "note": "Its own record has further notes. HSE06's, DD-r²SCAN's, HISS's and r²SCAN's rest on an extended curve."}, {"member": "Li_Ga–Sc_Ga", "note": "HSE06's is 0.2 to 0.3, by where the extension begins. HISS's and r²SCAN's rest on an extended curve."}]}]}